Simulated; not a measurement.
{"formula": "Zr3PdAu2Al3", "space_group": "P-62m", "property": "Mössbauer parameters", "of": {"nucleus": "197Au"}, "method": {"name": "r²SCAN", "program": "dft", "known_error": "Those of linear gold(I) were 11 to 38% too small, and those of square-planar gold(III) up to 1.9 mm/s off, most of all where the measured one is near zero."}, "notes": ["Spin–orbit coupling is left out, which can move the gradients at and beside Au. In our tests it moved some heavy elements' by next to nothing, and Bi's in Bi₂Se₃ by over half.", "The line was fitted to shifts from −1.47 to +2.45 mm/s, so one outside that range may be further off."], "structure": {"cell": {"a": 6.773, "c": 4.128}, "sites": [["Zr", "3f", 0.4145, 0, 0], ["Pd", "1a", 0, 0, 0], ["Au", "2d", "1/3", "2/3", 0.5], ["Al", "3g", 0.7572, 0, 0.5]], "relaxed_in": "r²SCAN", "starting_structure": "a calculated one from the Alexandria database"}, "values": {"sites": {"Au": {"isomer_shift_mm_per_s": null, "quadrupole_splitting_mm_per_s": -1.76, "Vzz_1e21_V_per_m2": -16.6, "asymmetry": 0, "Vzz_axis": "along c"}}}, "ground_state": {"method": "r²SCAN", "program": "dft", "energy_above_hull_meV_per_atom": 0, "magnetic_order": "none"}, "notes_on_the_results": {"notes": ["The parameters are for atoms at rest. Velocities are for the γ ray of 77.3 keV. The splitting has the sign of eQVzz, for the ground level's tabulated quadrupole moment Q of +547 mb (Stone, IAEA, INDC(NDS)-0833, 2021).", "At Au the isomer shift comes out as +5.82 mm/s.", "By Löwdin's projections in the DFT code, Au's d orbitals hold 9.45 electrons, and dxy + dx²−y² − (dxz + dyz)/2 − dz² is +0.01, with z along the axis of Vzz. These counts move charge from anions to cations, so they compare only between sites with like neighbours, and to about 0.03 electron. A positive imbalance makes Vzz more positive, but uneven p orbitals, which aren't counted, often outweigh it.", "The isomer shift is against a source in Pt, from the density at the nucleus by a straight line that is fitted to the measured shifts of 12 sites. It misses those by nearly a fifth of their range, so the shift isn't given as a value."]}, "run_times": {"this_property": ["r²SCAN single point with electric field gradients (9 atoms, 2,880 k-points): 85 s on 4 vCPUs (Intel Xeon).", "r²SCAN single point with electric field gradients on a coarser k-mesh as a check (9 atoms, 1,600 k-points): 86 s on 4 vCPUs (Intel Xeon).", "r²SCAN single point (9 atoms, 768 k-points): 26 s on 4 vCPUs (AMD EPYC).", "Together these used 13 vCPU-minutes."]}}